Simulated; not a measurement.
{"formula": "Pd2Cu3Zn", "space_group": "C2/m", "property": "Bader charges", "method": {"name": "r²SCAN, with Bader's analysis of the density", "program": "our DFT code", "known_error": "In our tests on over 100 crystals, our DFT code's and VASP's mean charges of an element differed by 0.01 e in the median, and by about 0.3 e at most, in perchlorates, where our DFT code's match a calculation with all the electrons."}, "notes": ["A Bader charge is not an oxidation state: in a salt it's usually smaller, and in an alloy it also counts how the atoms share the space.", "Our own script averages the atoms' charges, and gives any maximum of the density on a bond between two like atoms of a non-metal or metalloid to those atoms.", "Electrons between the atoms, as in an electride, count as an atom's unless the density has a maximum there."], "values": {"mean_charges_e": {"Pd": -0.34, "Cu": 0.07, "Zn": 0.46}, "mean_basin_volumes_Å3": {"Pd": 15.8, "Cu": 11.6, "Zn": 11.2}}, "structure": {"cell": {"a": 11.262, "b": 3.69, "c": 8.365, "beta": 116.55}, "sites": [["Pd", "4i", 0.0292, 0, 0.3585], ["Pd", "4i", 0.2907, 0, 0.641], ["Cu", "4i", 0.1205, 0, 0.1114], ["Cu", "4i", 0.2134, 0, 0.8888], ["Cu", "4i", 0.4544, 0, 0.1129], ["Zn", "4i", 0.3705, 0, 0.3707]], "relaxed_in": "r²SCAN", "starting_structure": "a calculated one from the Alexandria database"}, "ground_state": {"method": "r²SCAN", "program": "our DFT code", "energy_above_hull_meV_per_atom": 68, "magnetic_order": "none"}, "run_times": {"this_property": ["Our DFT code, r²SCAN single point with Bader charges (12 atoms, 675 k-points): 30 s on 16 vCPUs (AMD EPYC)."]}}